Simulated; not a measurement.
{"material": "amorphous Lu₀.₈Ti₀.₂O₁.₆ on Si", "family": "amorphous insulators on silicon, germanium and other cubic channels", "design": {"channel": "Si", "host": "Lu", "guest": "Ti", "share": 0.2, "nitrogen": 0}, "what": "one cell of amorphous Lu₀.₈Ti₀.₂O₁.₆", "formula": "Lu32Ti8O64", "method": "Quenched from the melt with the learned potential PET-MAD, which also gave the vibrations, and relaxed with its cell in r²SCAN (our DFT code). The gap with vibrations is from one snapshot, so its difference from the gap at rest is noisy. A gap is at Γ. It passes over one filled level for every 20 anions, and up to as many empty ones that are spread over fewer than ten atoms. The optical permittivity is from r²SCAN in VASP.", "check_against_measurements": {"summary": "This method failed its check, against internal photoemission from one group on 12 channels and photoemission from seven groups on silicon. Between channels, a change in the insulator's conduction edge over the channel's valence edge was 0.68 eV off (root mean square), where 0.5 was allowed and predicting no change gives 0.70. A change of insulator was 0.69 eV off for electrons, against 0.64, and 0.87 for holes, against 0.92. Without silica, both were about twice as far off as predicting no change. Against internal photoemission, the conduction edges of insulators other than silica lay 0.5 eV too low on silicon, on average, and 0.5 eV too high on germanium. Barriers for holes were 0.7 eV too high on average, and Al₂O₃'s and HfO₂'s on silicon 0.9 to 2.3 eV too high. Nine of the alloy channels weren't compared, SiGe among them. The channel's gap, which the barrier for electrons subtracts, is unchecked, as are the density, the permittivity and the bonds.", "properties": {}}, "caveats": ["By our own rule, a cell is partly crystallised if its cations' strongest Bragg peak is over half a perfect crystal's. Glassy ones have 0.15 to 0.4 of it, and some lie between.", "The hybrid's gaps of these glasses can miss those of real films by about 2 eV either way. Silica's is 9.9 eV against a measured 8.9 (Afanas'ev and Stesmans, 2000)."], "quench_ps": 13.8, "partly_crystallised": false, "density_g_cm3": 8.424, "optical_permittivity_zz": 3.938, "gap_ev": {"r2scan": 3.874, "hse06": 5.165, "dielectric_dependent_pbe0": 5.951, "dielectric_dependent_pbe0_with_vibrations": 5.752}, "cations": {"Lu": {"anions_around": 6.5, "median_bond_angstrom": 2.241}, "Ti": {"anions_around": 5.125, "median_bond_angstrom": 1.867}}, "largest_force_left_ev_angstrom": 0.021, "structure_from_learned_potential": {"lattice_angstrom": [[11.227, 0.0, 0.0], [0.0, 11.227, 0.0], [0.0, 0.0, 11.227]], "sites_fractional": [["Lu", 0.9338, 0.7589, 0.3942], ["Lu", 0.8501, 0.1289, 0.2966], ["O", 0.3856, 0.0267, 0.7836], ["Ti", 0.2795, 0.1028, 0.6768], ["O", 0.8659, 0.6119, 0.9734], ["O", 0.4931, 0.0967, 0.2334], ["O", 0.005, 0.3938, 0.9774], ["Lu", 0.2143, 0.6791, 0.2262], ["O", 0.3791, 0.3119, 0.2902], ["Ti", 0.6134, 0.903, 0.9379], ["Lu", 0.7299, 0.4112, 0.3358], ["O", 0.4206, 0.5022, 0.8292], ["Ti", 0.5536, 0.2437, 0.2241], ["Lu", 0.2554, 0.9345, 0.9178], ["Lu", 0.9731, 0.5153, 0.8309], ["Lu", 0.4516, 0.9999, 0.393], ["O", 0.5012, 0.6275, 0.0204], ["O", 0.6555, 0.7822, 0.0537], ["O", 0.1694, 0.3053, 0.1539], ["O", 0.7132, 0.2332, 0.1847], ["O", 0.5999, 0.2761, 0.3823], ["Lu", 0.2595, 0.4224, 0.7571], ["Lu", 0.0585, 0.2373, 0.826], ["O", 0.8479, 0.4578, 0.1873], ["Lu", 0.8156, 0.3128, 0.0302], ["O", 0.3242, 0.8551, 0.4165], ["O", 0.4698, 0.9476, 0.9985], ["Lu", 0.309, 0.1674, 0.1679], ["Ti", 0.914, 0.5935, 0.1289], ["O", 0.1374, 0.363, 0.4392], ["O", 0.6162, 0.0055, 0.7996], ["O", 0.0966, 0.8033, 0.304], ["O", 0.2977, 0.5087, 0.0756], ["O", 0.8736, 0.2931, 0.3987], ["Lu", 0.8744, 0.271, 0.5941], ["O", 0.1619, 0.5768, 0.8666], ["Lu", 0.6695, 0.6365, 0.9244], ["Lu", 0.4531, 0.4801, 0.3499], ["O", 0.7724, 0.9705, 0.3512], ["O", 0.9678, 0.9234, 0.4937], ["O", 0.4226, 0.6574, 0.2839], ["O", 0.7585, 0.7542, 0.496], ["Lu", 0.807, 0.0672, 0.8304], ["Lu", 0.5717, 0.2417, 0.5676], ["O", 0.8668, 0.3577, 0.7856], ["O", 0.5711, 0.4288, 0.2077], ["O", 0.0073, 0.6413, 0.6879], ["Lu", 0.4853, 0.4385, 0.0358], ["O", 0.7017, 0.2163, 0.9034], ["O", 0.6281, 0.5549, 0.4334], ["O", 0.9574, 0.1383, 0.6999], ["O", 0.3212, 0.7819, 0.8003], ["O", 0.0475, 0.1299, 0.3078], ["Lu", 0.4753, 0.7768, 0.1393], ["O", 0.9369, 0.2323, 0.1516], ["Lu", 0.7577, 0.8883, 0.1765], ["Lu", 0.4804, 0.5442, 0.654], ["O", 0.7361, 0.1404, 0.5909], ["O", 0.168, 0.7977, 0.5959], ["O", 0.7204, 0.3873, 0.585], ["Lu", 0.1342, 0.9757, 0.3877], ["O", 0.9283, 0.5678, 0.4557], ["O", 0.2215, 0.3249, 0.9158], ["Lu", 0.4849, 0.8775, 0.7032], ["O", 0.4489, 0.7111, 0.5706], ["O", 0.0727, 0.4019, 0.6988], ["O", 0.0738, 0.5578, 0.156], ["O", 0.9245, 0.9896, 0.1594], ["O", 0.1657, 0.0707, 0.7984], ["Lu", 0.2927, 0.2538, 0.4558], ["Lu", 0.0958, 0.518, 0.5394], ["Lu", 0.0331, 0.9584, 0.6754], ["Ti", 0.0215, 0.0977, 0.0999], ["O", 0.6635, 0.5663, 0.7332], ["O", 0.2583, 0.2588, 0.6627], ["O", 0.182, 0.046, 0.5624], ["O", 0.5698, 0.9147, 0.533], ["O", 0.8564, 0.72, 0.2181], ["O", 0.5222, 0.2785, 0.75], ["O", 0.5712, 0.8625, 0.2761], ["O", 0.6674, 0.4465, 0.9647], ["O", 0.4642, 0.2459, 0.0561], ["Lu", 0.7664, 0.9489, 0.5482], ["Lu", 0.7725, 0.5813, 0.571], ["Lu", 0.5194, 0.1505, 0.8874], ["Ti", 0.2867, 0.7261, 0.5095], ["O", 0.9552, 0.1333, 0.9499], ["O", 0.099, 0.8382, 0.8281], ["O", 0.4267, 0.4058, 0.5321], ["O", 0.4192, 0.1238, 0.5437], ["O", 0.2593, 0.586, 0.6427], ["O", 0.2843, 0.0912, 0.3393], ["Lu", 0.3334, 0.6466, 0.9345], ["Lu", 0.0317, 0.3322, 0.2881], ["O", 0.8506, 0.9213, 0.7186], ["O", 0.1827, 0.0519, 0.0678], ["Lu", 0.5779, 0.7482, 0.4232], ["Ti", 0.1511, 0.7119, 0.7443], ["Lu", 0.681, 0.3757, 0.7888], ["Ti", 0.163, 0.4167, 0.0391], ["O", 0.2206, 0.6126, 0.4132], ["O", 0.588, 0.7794, 0.8248], ["O", 0.7396, 0.9852, 0.0003], ["O", 0.2891, 0.7782, 0.0727]]}, "structure_after_r2scan": {"lattice_angstrom": [[10.939, 0.173, 0.168], [0.173, 11.426, -0.194], [0.168, -0.194, 11.057]], "sites_fractional": [["Lu", 0.947, 0.7399, 0.3987], ["Lu", 0.8458, 0.1624, 0.3052], ["O", 0.3819, 0.0199, 0.7777], ["Ti", 0.2808, 0.0944, 0.6644], ["O", 0.8682, 0.6127, 0.9859], ["O", 0.5017, 0.0863, 0.2227], ["O", 0.0046, 0.3901, 0.9602], ["Lu", 0.2191, 0.6619, 0.2062], ["O", 0.3727, 0.2731, 0.316], ["Ti", 0.6316, 0.9048, 0.9412], ["Lu", 0.7125, 0.4245, 0.3509], ["O", 0.4733, 0.5036, 0.7996], ["Ti", 0.5595, 0.2318, 0.2333], ["Lu", 0.249, 0.9279, 0.9121], ["Lu", 0.9419, 0.5072, 0.8189], ["Lu", 0.4506, 0.9892, 0.3829], ["O", 0.4964, 0.6345, 0.0043], ["O", 0.6614, 0.7846, 0.0555], ["O", 0.1794, 0.3162, 0.1454], ["O", 0.7176, 0.2292, 0.1695], ["O", 0.6348, 0.2449, 0.386], ["Lu", 0.3312, 0.3954, 0.7231], ["Lu", 0.0647, 0.2443, 0.8022], ["O", 0.8342, 0.4641, 0.1943], ["Lu", 0.8181, 0.3119, 0.0237], ["O", 0.3693, 0.82, 0.4236], ["O", 0.4714, 0.9415, 0.9948], ["Lu", 0.3123, 0.166, 0.164], ["Ti", 0.9076, 0.594, 0.1414], ["O", 0.1777, 0.3878, 0.4164], ["O", 0.6166, 0.0026, 0.8063], ["O", 0.1033, 0.792, 0.2962], ["O", 0.2894, 0.5148, 0.0495], ["O", 0.8716, 0.3255, 0.4112], ["Lu", 0.8617, 0.2897, 0.606], ["O", 0.1336, 0.5993, 0.8724], ["Lu", 0.6764, 0.6296, 0.9356], ["Lu", 0.3848, 0.4557, 0.3732], ["O", 0.7554, 0.0072, 0.3486], ["O", 0.9622, 0.9208, 0.4827], ["O", 0.4135, 0.6138, 0.233], ["O", 0.7669, 0.7628, 0.5127], ["Lu", 0.7975, 0.0875, 0.8109], ["Lu", 0.5573, 0.2329, 0.5657], ["O", 0.8416, 0.3352, 0.8084], ["O", 0.5478, 0.4086, 0.2497], ["O", 0.9855, 0.6509, 0.6873], ["Lu", 0.48, 0.4632, 0.0856], ["O", 0.675, 0.2127, 0.9107], ["O", 0.6149, 0.5641, 0.437], ["O", 0.9554, 0.1389, 0.6814], ["O", 0.323, 0.7837, 0.795], ["O", 0.0538, 0.1667, 0.3607], ["Lu", 0.4699, 0.7765, 0.131], ["O", 0.9541, 0.2426, 0.1578], ["Lu", 0.7608, 0.8987, 0.1855], ["Lu", 0.5687, 0.5387, 0.6234], ["O", 0.7255, 0.1417, 0.6187], ["O", 0.1599, 0.7865, 0.5928], ["O", 0.6803, 0.3784, 0.6124], ["Lu", 0.0996, 0.9754, 0.3503], ["O", 0.9785, 0.5574, 0.4055], ["O", 0.2301, 0.3346, 0.8843], ["Lu", 0.4934, 0.8693, 0.7113], ["O", 0.4676, 0.7036, 0.5952], ["O", 0.0231, 0.3964, 0.6682], ["O", 0.0683, 0.5418, 0.1577], ["O", 0.9482, 0.0056, 0.1864], ["O", 0.1604, 0.0684, 0.7885], ["Lu", 0.2286, 0.2063, 0.4416], ["Lu", 0.1021, 0.5173, 0.5421], ["Lu", 0.0422, 0.9593, 0.6638], ["Ti", 0.0154, 0.1073, 0.0813], ["O", 0.745, 0.5664, 0.7564], ["O", 0.2267, 0.2479, 0.6482], ["O", 0.1879, 0.0294, 0.5458], ["O", 0.5708, 0.9192, 0.5391], ["O", 0.8536, 0.7292, 0.2296], ["O", 0.4819, 0.2628, 0.757], ["O", 0.5768, 0.8514, 0.2759], ["O", 0.662, 0.4478, 0.9915], ["O", 0.4568, 0.2582, 0.0663], ["Lu", 0.7632, 0.969, 0.5325], ["Lu", 0.8075, 0.7392, 0.6934], ["Lu", 0.4993, 0.1418, 0.8997], ["Ti", 0.3013, 0.7173, 0.5276], ["O", 0.9431, 0.1433, 0.9396], ["O", 0.088, 0.8487, 0.8272], ["O", 0.4384, 0.4084, 0.5507], ["O", 0.4053, 0.1194, 0.5306], ["O", 0.2489, 0.5798, 0.6615], ["O", 0.2762, 0.0477, 0.3119], ["Lu", 0.3361, 0.6338, 0.9036], ["Lu", 0.0284, 0.3802, 0.2909], ["O", 0.8496, 0.9184, 0.7135], ["O", 0.1793, 0.0659, 0.0546], ["Lu", 0.5801, 0.7487, 0.4321], ["Ti", 0.1343, 0.7083, 0.7532], ["Lu", 0.644, 0.3688, 0.8129], ["Ti", 0.1631, 0.4123, 0.0207], ["O", 0.2518, 0.6067, 0.4186], ["O", 0.6385, 0.7782, 0.8109], ["O", 0.7518, 0.9858, 0.0065], ["O", 0.2833, 0.7731, 0.0579]]}, "run_times": ["r²SCAN and HSE06 on the channel's crystal in our DFT code (8 atoms): 26 s on 16 vCPUs (Intel Xeon).", "melt, quench and vibrations of the glass with PET-MAD, 6 runs (104 atoms): 2,195 to 2,573 s each on 4 vCPUs (AMD EPYC).", "r²SCAN relaxation of the glass in our DFT code, 6 runs (104 atoms): 209 to 984 s each on 16 vCPUs (AMD EPYC, Intel Xeon).", "levels of the glass in our DFT code, once with HSE06 and twice with dielectric-dependent PBE0, 6 runs (104 atoms): 580 to 1,068 s each on 16 vCPUs (AMD EPYC, Intel Xeon).", "melt and quench of the insulator on the channel with PET-MAD, 10 runs (221 atoms): 484 to 1,333 s each on 16 vCPUs (AMD EPYC, Intel Xeon).", "r²SCAN relaxation of the stack in our DFT code, 10 runs (221 atoms): 164 to 284 s each on 16 vCPUs (AMD EPYC)."]}